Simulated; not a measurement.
{"formula": "Cs2LiScCl6", "space_group": "R-3m", "property": "point defect", "of": {"defect": "interstitial Sc"}, "method": {"name": "r²SCAN+rVV10 supercell at one k-point, searched from several starting structures in PBEsol, corrected for its size, and set against HSE06's band edges", "program": "VASP 6.6.1, with our DFT code for the band edges and the permittivity, and pydefect 0.10.1 for the correction"}, "notes": ["Charges from +3 to −1 were calculated, in a supercell of 60 atoms whose images lie 12.5 Å apart. There, at one mean-value k-point, away from Γ, VASP relaxed 14 defect structures with PBEsol, and then, with r²SCAN+rVV10, the best at each charge that the defect held. A relaxation stops, often at its first step in the second functional, once it is predicted to gain under 4 meV more in the first or 8 meV in the second, and that gain is counted. One that runs out of steps may have up to 50 meV left. The size correction (after Kumagai and Oba) uses a static permittivity of 7.4 to 8.5 by axis.", "Each charge's spin was chosen at a k-point that splits degenerate levels, and in PBEsol unless another came close there, so a higher one may be the true one. Only its likeliest places were calculated, so a lower one may have been missed. Only the nearest neighbours are listed, so longer bonds may be left out.", "The remaining notes are on the crystal's structure and ground state.", "The gap of a halide in r²SCAN+rVV10 is typically 25 to 35% too narrow, by our tests."], "caution": "Some of these results are doubtful; see the notes after them.", "values": {"stable_charges": null, "transition_levels": null, "formation_energy_with_fermi_level_at_valence_band_top_eV": null, "formation_energy_with_fermi_level_in_mid_gap_eV": null}, "structure": {"cell": {"a": 7.224, "c": 35.647}, "sites": [["Cs", "6c", 0, 0, 0.1261], ["Cs", "6c", 0, 0, 0.2893], ["Li", "6c", 0, 0, 0.4109], ["Sc", "3a", 0, 0, 0], ["Sc", "3b", 0, 0, 0.5], ["Cl", "18h", 0.1588, 0.8412, 0.4583], ["Cl", "18h", 0.1627, 0.8373, 0.0401]], "relaxed_in": "r²SCAN+rVV10", "starting_structure": "a measured one from the Crystallography Open Database"}, "ground_state": {"method": "r²SCAN+rVV10", "program": "our DFT code", "energy_above_hull_meV_per_atom": 0, "magnetic_order": "none"}, "notes_on_the_results": {"notes": ["The band edges are HSE06's, by our DFT code, 5.4 eV apart. Aligned by the mean electrostatic potential, HSE06's valence-band top lies 0.57 eV below r²SCAN+rVV10's, and its conduction-band bottom 0.54 eV above r²SCAN+rVV10's, whose gap is 4.31 eV with the supercell's settings. Unless it is said below, a deep level stays put while those edges move, so its depth changes by that edge's shift.", "The defect's levels aren't settled, since at a charge of −1 a run didn't finish or didn't settle.", "The study goes on without counting those runs of the defect, so none of the numbers below is settled. As the Fermi level rises through the gap, the defect's charge goes from +3 to +2, then +1, then 0. (+3/+2) lies 2.58 eV above the valence-band top and 2.84 eV below the conduction-band bottom. (+2/+1) lies 3.64 eV above the valence-band top and 1.77 eV below the conduction-band bottom. (+1/0) lies 5.19 eV above the valence-band top and 0.23 eV below the conduction-band bottom. At a charge of 0 the electron has a wide orbital made of the band's own states, so that electron's energy is counted from the conduction-band bottom, and moves with it from r²SCAN to HSE06. But one of the defect's orbitals is on the border between those that move with their band edge and those that don't, which leaves its donor level (between 0.23 and 0.76 eV below the conduction-band bottom) unsettled.", "At a charge of +3, it has 6 Cl at 2.38 to 2.69 Å, and 2 Cl atoms have moved 1.1 Å towards it. At a charge of +2, with one unpaired electron and 76% of the atoms' spin on one Sc, it has 6 Cl at 2.45 to 2.87 Å, and one Cs atom has moved 1.0 Å away from it. At a charge of +1, with two unpaired electrons and 60% of the atoms' spin on one Sc, it has 4 Cl at 2.53 Å, and 2 Cs atoms have moved 0.7 Å away from it. At a charge of 0, with one unpaired electron and 85% of the atoms' spin on three Sc, it has 4 Cl at 2.52 to 2.56 Å, and 2 Cs atoms have moved 0.7 Å away from it.", "Formation energy, not settled: −0.12 eV with the Fermi level in mid-gap (−8.11 eV at the valence-band top and 3.30 eV at the conduction-band bottom), under the conditions of growth that favour the defect most, with a chemical potential, counted from the element at 0 K, of 0.00 eV for Sc, in equilibrium with elemental Sc. Under the conditions that favour it least, it costs 7.46 eV more. Where the energy is below zero, the defect would form until it had moved the Fermi level.", "At a charge of +3 the defect can capture an electron from the conduction-band bottom, which frees 2.84 eV. Its luminescence isn't settled, since its levels aren't, so these numbers are only for information. The atoms then move, by 4.3 amu^½ Å in mass-weighted distance, and give 0.84 eV to phonons, so the emission peaks at 1.99 eV. Of that relaxation, 0.35 eV is the correction for the cell's size, mostly for the ions' polarisation beyond it. The motion and its forces are only those within the cell. By the forces that set off that motion, the phonons' mean energy is 29 meV, and so the Huang–Rhys factor is 29. That makes the band 0.37 eV wide at half its height in the cold, and 0.52 eV at 300 K. The two states' parabolas cross 1.2 eV up, which is the classical barrier to capture without light. Any error in HSE06's gap passes into these energies.", "At a charge of −1 at least one starting structure didn't settle, or rearranged the whole cell, and is left out. Where Sc has a partly filled d or f shell, its levels are less sure, since r²SCAN misplaces such a shell."], "on_the_method": {"known_error": "This sort of defect wasn't checked systematically, but donors' levels deeper than 0.1 eV were 0.4 eV from measured ones on average, and anion vacancies' 0.6 eV; formation energies were 0.5 eV off for Schottky and Frenkel pairs, nearly all in halides, and a like calculation of neutral oxygen vacancies was 0.8 eV off."}}, "run_times": {"this_property": ["Our DFT code, r²SCAN single point, 2 runs (20 atoms): 8 s (25 k-points) and 22 s (108 k-points) on 4 vCPUs (AMD EPYC).", "Our DFT code, r²SCAN single point with band energies (20 atoms, 25 k-points, bands at 26 k-points): 11 s on 16 vCPUs (AMD EPYC).", "Our DFT code, r²SCAN single point with band energies (20 atoms, 25 k-points, bands at 3 k-points): 10 s on 4 vCPUs (AMD EPYC).", "Our DFT code, HSE06 single point (20 atoms, 16 k-points): 31 s on 16 vCPUs (AMD EPYC).", "Our DFT code, r²SCAN single point with band energies (20 atoms, 32 k-points, bands at 4 k-points): 24 s on 4 vCPUs (Intel Xeon).", "Our DFT code, r²SCAN DFPT Γ-point phonons, permittivity and Born charges with their ground state (20 atoms, 25 k-points, further k-points of its own for the field's response): 31 s on 16 vCPUs (AMD EPYC).", "pydefect, finite-size charge corrections, 17 runs: 2 to 3 s each on 4 vCPUs, summing to 46 s.", "Its runs, timed or not, include those on the perfect crystal, and any on an element, but not those behind its hull of competing phases."]}}